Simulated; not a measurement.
{"formula": "Ge2TeS2", "space_group": "Cc", "property": "Pockels effect", "method": {"name": "r²SCAN perturbation theory for χ⁽²⁾, the Raman tensors and the Born charges, and r²SCAN+rVV10 finite displacements for the vibrations at Γ, in a clamped cell at 0 K and at low optical frequency", "program": "The DFT code, with our own scripts for combining those by Veithen, Gonze and Ghosez's formula", "known_error": "In our tests on three crystals whose gaps in r²SCAN are under 1.5 eV, CdSe's r was 0.9 times the measured one, GaAs's 1.4 times, and CuCl's had the wrong sign."}, "notes": ["r is in Voigt's notation, with x along a, y along b and z normal to both. Symmetry gives the entries that aren't listed, and all change sign in the inverted crystal.", "Each largest value is over all polarisations of the light and directions of the field. The field's sense, which isn't given, is the one that makes r positive, and its parts' signs follow that.", "A field E changes the refractive index n by −n³rE/2.", "The electrons' and the ions' parts are given for the six largest entries only.", "The values leave out spin–orbit coupling.", "The remaining notes are on the crystal's structure and ground state.", "The gap in r²SCAN+rVV10 is typically 20 to 30% too narrow, by our tests."], "structure": {"cell": {"a": 9.668, "b": 14.206, "c": 6.706, "beta": 135.03}, "sites": [["Ge", "4a", 0, 0.0596, 0], ["Ge", "4a", 0.229, 0.2313, 0.1463], ["Te", "4a", 0.3291, 0.4151, -0.0218], ["S", "4a", 0.3203, 0.0742, 0.2941], ["S", "4a", 0.4578, 0.2965, 0.6099]], "relaxed_in": "r²SCAN+rVV10", "starting_structure": "a calculated one from the Alexandria database"}, "values": {"largest_r_pm_per_V": 20.1, "largest_n3r_pm_per_V": 390, "largest_n3r_over_the_permittivity_along_the_field_pm_per_V": 37.3, "of_the_largest_r": {"light_polarised": "at θ = 87° from z and φ = 131° from x", "field": "at θ = 84° from z and φ = 128° from x", "electrons_part_pm_per_V": 10.7, "ions_part_pm_per_V": 9.36, "clamped_permittivity_along_the_field": 11.0, "vibrations_that_give_most": [{"frequency_cm-1": 89, "part_pm_per_V": 4.28, "kinetic_energy": "50% on S, 40% on Te and 10% on Ge"}, {"frequency_cm-1": 121, "part_pm_per_V": 2.2, "kinetic_energy": "41% on Ge, 37% on Te and 22% on S"}]}, "of_the_largest_n3r": {"light_polarised": "at θ = 87° from z and φ = 122° from x", "field": "at θ = 84° from z and φ = 133° from x", "refractive_index": 2.71, "r_pm_per_V": 19.6, "electrons_part_pm_per_V": 10.5, "ions_part_pm_per_V": 9.14, "vibrations_that_give_most": [{"frequency_cm-1": 89, "part_pm_per_V": 4.73, "kinetic_energy": "50% on S, 40% on Te and 10% on Ge"}, {"frequency_cm-1": 121, "part_pm_per_V": 1.89, "kinetic_energy": "41% on Ge, 37% on Te and 22% on S"}]}, "of_the_largest_n3r_over_the_permittivity": {"light_polarised": "at θ = 88° from z and φ = 118° from x", "field": "at θ = 73° from z and φ = 147° from x", "refractive_index": 2.732, "r_pm_per_V": 18.3, "electrons_part_pm_per_V": 9.48, "ions_part_pm_per_V": 8.85, "clamped_permittivity_along_the_field": 10.0, "vibrations_that_give_most": [{"frequency_cm-1": 89, "part_pm_per_V": 5.93, "kinetic_energy": "50% on S, 40% on Te and 10% on Ge"}]}, "r_pm_per_V": {"r62": 15.8, "r21": 14.9, "r11": 8.78, "r53": -3.03, "r31": -2.77, "r13": -2.62, "r23": -2.06, "r51": -1.63, "r42": -1.08, "r33": -0.28}, "electrons_parts_pm_per_V": {"r62": 9.44, "r21": 7.52, "r11": 2.19, "r53": -2.54, "r31": -3.22, "r13": -1.85}, "ions_parts_pm_per_V": {"r62": 6.39, "r21": 7.37, "r11": 6.59, "r53": -0.49, "r31": 0.45, "r13": -0.77}, "refractive_indices_for_light_polarised": {"at θ = 10° from z and φ = 0° from x": 2.237, "at θ = 80° from z and φ = 180° from x": 2.509, "along b": 2.806}}, "ground_state": {"method": "r²SCAN+rVV10", "program": "dft", "energy_above_hull_meV_per_atom": 159, "magnetic_order": "none"}, "notes_on_the_results": {"notes": ["The electrons' response keeps r²SCAN's own gap, which is about 1.5 eV on its k-mesh, though a mesh can miss the band edges. The cell is clamped, as above its acoustic resonances, so the part that a piezoelectric strain adds is left out."]}, "run_times": {"this_property": ["r²SCAN DFPT Raman tensors and χ⁽²⁾ with their ground state (10 atoms, 4×4×4 k-mesh, 112-point k-mesh for the density and further k-points of its own for the field's response): 5.2 min on 16 vCPUs (Intel Xeon).", "r²SCAN+rVV10 finite-difference Γ-point phonons with their ground state (10 atoms, 48 k-points): 5.6 min on 4 vCPUs (AMD EPYC).", "r²SCAN DFPT permittivity and Born charges with their ground state (10 atoms, 48 k-points, further k-points of its own for the field's response): 26 s on 16 vCPUs (AMD EPYC).", "Together these used 1.9 vCPU-hours."]}}